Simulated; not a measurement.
{"title": "PH₂* → PH* + H*, at two neighbouring top atoms (C–PH₂ and bare C) on otherwise H-covered diamond(111)", "sort": "decomposition of an adsorbed fragment", "process": "epitaxy on diamond from the vapour, or its doping, pretreatment or contamination", "equation": "PH₂* → PH* + H*", "surface": "H-covered diamond(111): unreconstructed. Each dangling bond bears H, except at the reacting site. The site is two neighbouring top atoms (C and C), of which the first bears PH₂ and the second nothing. What it costs to uncover a site isn't counted. In the equation, * marks a group on the surface.", "series": [{"series": "decomposition of an adsorbed fragment, as the reaction changes (crystal: diamond; face: (111); cover of the other sites: H; site: two neighbouring top atoms; other atom's group: nothing)", "what_changes": "the reaction", "here": "PH₂* → PH* + H*, at two neighbouring top atoms (C–PH₂ and bare C)"}, {"series": "decomposition of an adsorbed fragment, as the face changes (reaction: PH₂* → PH* + H*; crystal: diamond; cover of the other sites: H; other atom's group: nothing)", "what_changes": "the face", "here": "(111), at two neighbouring top atoms (C–PH₂ and bare C)"}], "method": {"slab": "The slab has 6 atomic layers, and was built at the bulk's r²SCAN+rVV10 lattice constants. Its lowest two layers are held, as is the underside's ending of H. The top's reconstruction and cover were chosen, and weren't tested against others. For this record DFT relaxed all but the 48 held atoms of the slab's 129 (PC₉₆H₃₂), in a periodic cell of 10.06 by 10.06 Å at 120° (0.88 nm²) that is 20 Å high. Any DFT that went into making the slab beforehand, as for its lattice constants, was done in our DFT code, another plane-wave PAW code.", "dft": "Plane-wave PAW DFT in VASP 6.6.1, with a cutoff of 500 eV, a 2×2 mesh of k-points shifted from Γ by 0.5 and 0.5 of a step, Gaussian smearing of 0.02 eV and a dipole correction. The PAW datasets are VASP's C_GW_new, H_GW and P_h, whose projectors are applied in real space on slabs. Structures were converged on r²SCAN+rVV10's own forces, to 0.03 eV/Å unless a doubt says otherwise, by our optimiser, in which a learned potential only chooses the next point. Each energy is then a single point from a fresh start, with its total moment held at a whole number. Where a closed shell on a slab had orbitals that polarise easily, or a narrow gap, a start with opposed moments was tried too, and a triplet if that won, if the gap was narrow or, in r²SCAN+rVV10, if one atom had filled and empty levels close together. A molecule with a small gap was tried at other total moments. Other methods began from r²SCAN+rVV10's moments, and on a slab kept an open shell's total. The lowest state is given, and that search can miss a lower one. The values in HSE06-D3(BJ), rev-vdW-DF2 and RPBE are such single points on r²SCAN+rVV10's structures, and not those methods' own minima or saddles. RPBE has no dispersion term, so can put a state that dispersion binds, as it does a large adsorbed molecule, far too high. Short launches in RPBE start each run, seed its spins, and print the charges of r²SCAN+rVV10's orbitals, which they then hold still. Their energies and forces, of which VASP can warn, aren't used.", "search": "Paths were searched with the potential PET-MAD (PET-MAD-S 1.6, learned from r²SCAN without spin), with D3(BJ) added. From 1 choice of reacting atoms it relaxed 95 poses with the bonds half made, tried to climb from 1 of them to saddles, and drove the bonds from 10 other starts, and found 11 paths, repeats included. One of the lowest paths was then tried in DFT. Each saddle has a negative curvature in DFT, and was followed down on both sides. A lower path, or another reaction altogether, may exist.", "clusters": "A value “on a cluster” is the slab's in HSE06-D3(BJ), plus the named method's less HSE06-D3(BJ)'s on C5H12P, which is cut from each structure around the reacting atoms, with H on its 10 cut bonds. A gas is its own cluster. Those runs are PySCF's, all-electron and scalar-relativistic (X2C), with density fitting and no counterpoise correction. The functionals are in x2c-TZVPPall with added diffuse functions, and the VV10 and rVV10 terms are evaluated on densities that were converged without them. CCSD(T) is on restricted Hartree–Fock orbitals in x2c-TZVPPall, with a frozen core, and without the empty natural orbitals that MP2 and HSE06 hardly fill. MP2 adds those orbitals and the step to x2c-QZVPPall with diffuse functions, without extrapolating. Whatever the cluster leaves out, such as most of a molecule's binding by dispersion, stays the hybrid's. As a test of the cut, the change from r²SCAN+rVV10 to HSE06-D3(BJ) in the barrier differs by 0.01 eV between cluster and slab, or 3% of that value. In six other cases, ωB97M-V's values on a cluster lay a mean 0.07 eV (6%) from its values on the whole slab in our DFT code, mostly binding more, and 0.19 eV (25%) for one adsorption.", "zero_point_terms": "They are harmonic, from the vibrations of 8 atoms at and around the reacting bonds, with all the others held. Each is for r²SCAN+rVV10's own states, and needn't suit a method whose value is between others. DFT's are from central differences of 0.03 Å, which soften the turning of an X–H, so that a free H₂'s or HF's reads up to about 200i cm⁻¹. "}, "known_errors": ["This sort of step missed our check against measurements. Against a barrier that we estimated from the measured lifetime of SiH₃ on Si(001) and an assumed prefactor, with zero-point terms added and the lowest of our mechanisms, r²SCAN+rVV10 was 0.34 eV too low (36% of its size). On the same structures the error was 0.34 eV (37%) in HSE06-D3(BJ), 0.53 eV (56%) in rev-vdW-DF2, 0.40 eV (43%) in RPBE. These checks, and any counts of repeated searches, are from calculations in our DFT code, another code. On our DFT code's structures for 81 cases, VASP's barriers and energies differed from that code's by a mean 0.016 eV in r²SCAN+rVV10 (1.4% of their mean size), by 0.009 eV or less in HSE06-D3(BJ) and RPBE (under 1%), and by 0.031 eV in rev-vdW-DF2 (3%). In the 38 quickest of 64 cases that were repeated whole, r²SCAN+rVV10's values differed by a median 0.013 eV (1%). But three of those searches ended with another path or site, and had values up to fourfold, or 1.5 eV, apart.", "In 94 random steps of this kind, a second search with two to four times the tries found a path more than 0.1 eV lower, or one with no barrier, in 6, where barriers averaged 1.0 eV. Six slower ones hadn't ended, and neither search can find a mechanism that wasn't among its routes.", "In our DFT code, a finer k-mesh moved barriers and reaction energies by under 0.01 eV on average (under 1%), and by 0.17 eV at most.", "Energies are electronic ones, extrapolated to no smearing, with no zero-point, thermal or entropy terms and no spin–orbit coupling. They hold for this slab and coverage, and the slab's size wasn't varied for this case."], "reacting_bonds": {"site_and_mechanism": "the group's H moves to a surface C atom that is two bonds from its site", "bonds_to_form": ["H129–C1"], "bonds_to_break": ["P127–H129"]}, "outcome": "One saddle was found on the path.", "values": [{"quantity": "barrier", "definition": "The energy of the saddle less that of the surface before the step.", "eV": {"r²SCAN+rVV10": 0.32, "CCSD(T) on a cluster": 0.42, "HSE06-D3(BJ)": 0.34, "rev-vdW-DF2": 0.21, "RPBE": 0.28, "ωB97M-V on a cluster": 0.46}, "agreement": "The slab's 3 methods with dispersion span 0.13 eV, or 41% of r²SCAN+rVV10's value.", "zero_point_term_to_add_eV": {"r²SCAN+rVV10": -0.07}}, {"quantity": "reverse barrier", "definition": "The energy of the saddle less that of the path's end.", "eV": {"r²SCAN+rVV10": 1.09, "CCSD(T) on a cluster": 1.36, "HSE06-D3(BJ)": 1.19, "rev-vdW-DF2": 1.02, "RPBE": 1.02, "ωB97M-V on a cluster": 1.35}, "agreement": "The slab's 3 methods with dispersion span 0.17 eV, or 16% of r²SCAN+rVV10's value.", "zero_point_term_to_add_eV": {"r²SCAN+rVV10": -0.15}}, {"quantity": "reaction energy", "definition": "The energy of the path's end less that of the surface before the step. It's negative where the step releases energy. The product is the minimum in which this path ends, and may not be the lowest.", "eV": {"r²SCAN+rVV10": -0.77, "CCSD(T) on a cluster": -0.94, "HSE06-D3(BJ)": -0.84, "rev-vdW-DF2": -0.81, "RPBE": -0.75, "ωB97M-V on a cluster": -0.88}, "agreement": "The slab's 3 methods with dispersion agree on the sign, and span 0.07 eV, or 9% of r²SCAN+rVV10's value. RPBE, without dispersion, has the same sign as r²SCAN+rVV10.", "zero_point_term_to_add_eV": {"r²SCAN+rVV10": 0.07}}], "rate_constants": {"about": "log₁₀ of rates in s⁻¹ over one saddle at one site, by harmonic transition-state theory. Each takes its method's energies, and r²SCAN+rVV10's quantum vibrations of the atoms that the zero-point terms cover, with those under 50 cm⁻¹ raised to that. The spread is that of the methods with dispersion. It isn't the whole error, since tunnelling, other paths, anharmonic motion and the other atoms' entropy are left out. None is given where a barrier is too low for the theory, or from a molecule that the method binds by under 3kT. They haven't been checked against measurements, and aren't rates of growth or etching.", "tables": [{"of": "From the surface before the step over the saddle.", "rates": [{"celsius": 700, "log10_per_second": {"r²SCAN+rVV10": 11.4, "CCSD(T) on a cluster": 10.9, "HSE06-D3(BJ)": 11.3, "rev-vdW-DF2": 12.0, "RPBE": 11.7, "ωB97M-V on a cluster": 10.7}, "spread_in_decades": 1.3}, {"celsius": 900, "log10_per_second": {"r²SCAN+rVV10": 11.7, "CCSD(T) on a cluster": 11.2, "HSE06-D3(BJ)": 11.6, "rev-vdW-DF2": 12.1, "RPBE": 11.9, "ωB97M-V on a cluster": 11.1}, "spread_in_decades": 1.0}, {"celsius": 1100, "log10_per_second": {"r²SCAN+rVV10": 11.9, "CCSD(T) on a cluster": 11.5, "HSE06-D3(BJ)": 11.8, "rev-vdW-DF2": 12.2, "RPBE": 12.0, "ωB97M-V on a cluster": 11.3}, "spread_in_decades": 0.9}]}, {"of": "Backwards from the path's end over the saddle.", "rates": [{"celsius": 700, "log10_per_second": {"r²SCAN+rVV10": 7.9, "CCSD(T) on a cluster": 6.4, "HSE06-D3(BJ)": 7.4, "rev-vdW-DF2": 8.2, "RPBE": 8.2, "ωB97M-V on a cluster": 6.5}, "spread_in_decades": 1.8}, {"celsius": 900, "log10_per_second": {"r²SCAN+rVV10": 8.7, "CCSD(T) on a cluster": 7.6, "HSE06-D3(BJ)": 8.3, "rev-vdW-DF2": 9.0, "RPBE": 9.0, "ωB97M-V on a cluster": 7.6}, "spread_in_decades": 1.4}, {"celsius": 1100, "log10_per_second": {"r²SCAN+rVV10": 9.4, "CCSD(T) on a cluster": 8.4, "HSE06-D3(BJ)": 9.0, "rev-vdW-DF2": 9.6, "RPBE": 9.6, "ωB97M-V on a cluster": 8.4}, "spread_in_decades": 1.2}]}]}, "notes": ["HSE06-D3(BJ)'s exact exchange is on VASP's coarser grid (PRECFOCK = Fast). "], "states": {"about": "All of these are r²SCAN+rVV10's, unless a key names another method. An atom's number is its place in the cell, and a bonded neighbour is any atom within about 1.3 times the sum of the covalent radii, which at a saddle can be a mere contact. Energies count from the surface before the step, with any arriving gas far away. An imaginary wavenumber is from DFT's curvature along a direction that the optimiser's model gave, so its size is roughly a lower limit. Stiff vibrations are the harmonic ones above 1300 cm⁻¹, of the atoms around the reacting bonds alone. An atom's moment is that within its Voronoi cell. A slab's gap and edges are those of the whole thin slab at its k-points, surface states and underside included, so they aren't the material's own. Those points omit Γ, so they can overstate even the slab's gap, and serve only to compare states. The dipole is the whole cell's, and is positive where its positive end is on top. Bader's charges are from VASP's smooth valence density, in basins that critic2 found, and in tests lay up to 0.23 e from those of our DFT code (about 6% of Si's, and 10% of H's). ", "in_order": [{"state": "the surface before the step", "is": "a minimum", "energy_eV": 0.0, "lengths_Å": {"H129–C1": 2.45, "P127–H129": 1.42}, "stiff_vibrations_per_cm": [2331, 2394], "bonded_neighbours_Å": {"C1": "C29 1.49, C18 1.50, C17 1.50", "P127": "H128 1.42, H129 1.42, C6 1.93", "H129": "P127 1.42"}, "bader_charges_e": {"C1": -0.08, "P127": 1.2, "H129": -0.45}, "moments_muB": {"cell": 1.0, "C1": 0.69}, "gap_eV": {"r²SCAN+rVV10": 2.21, "HSE06-D3(BJ)": 2.92}, "band_edges_from_the_vacuum_eV": {"r²SCAN+rVV10": {"highest_filled": -4.35, "lowest_empty": -2.14}, "HSE06-D3(BJ)": {"highest_filled": -4.72, "lowest_empty": -1.81}}, "dipole_e_Å": -0.26}, {"state": "the path's start", "is": "a minimum", "energy_eV": 0.0, "lengths_Å": {"H129–C1": 2.44, "P127–H129": 1.42}}, {"state": "the saddle", "is": "a saddle", "energy_eV": 0.32, "lengths_Å": {"H129–C1": 1.6, "P127–H129": 1.63}, "angles_deg": {"P127–H129–C1": 131}, "imaginary_wavenumber_per_cm": 1332, "stiff_vibrations_per_cm": [1376, 2374], "bonded_neighbours_Å": {"C1": "C18 1.51, C17 1.51, C29 1.51", "P127": "H128 1.42, H129 1.63, C6 1.92", "H129": "P127 1.63"}, "bader_charges_e": {"C1": -0.09, "P127": 0.82, "H129": -0.06}, "moments_muB": {"cell": 1.0, "C1": 0.41, "P127": 0.27}, "gap_eV": {"r²SCAN+rVV10": 1.48, "HSE06-D3(BJ)": 2.11}, "dipole_e_Å": -0.31}, {"state": "the path's end", "is": "a minimum", "energy_eV": -0.77, "lengths_Å": {"H129–C1": 1.11, "P127–H129": 2.69}, "stiff_vibrations_per_cm": [1309, 1310, 2376, 2905], "bonded_neighbours_Å": {"C1": "H129 1.11, C29 1.53, C18 1.53, C17 1.53", "P127": "H128 1.42, C6 1.92", "H129": "C1 1.11"}, "bader_charges_e": {"C1": 0.01, "P127": 0.77, "H129": -0.02}, "moments_muB": {"cell": 1.0, "P127": 0.69}, "gap_eV": {"r²SCAN+rVV10": 1.08, "HSE06-D3(BJ)": 1.83}, "dipole_e_Å": -0.24}]}, "structures": {"about": "Positions in Å of the reacting groups and the atoms that hold them, with the vacuum along +z. The slab is periodic in its plane, so two bonded atoms may be printed a cell apart. The minima and saddles are r²SCAN+rVV10's.", "the path's start": "C1 1.26 0.72 11.58; C6 2.51 2.90 11.74; C17 0.00 1.45 11.21; C18 2.51 1.45 11.22; C29 1.26 -0.72 11.21; P127 2.61 2.80 13.67; H128 1.54 3.66 14.02; H129 1.80 1.64 13.78", "the saddle": "C1 1.27 0.74 11.63; C6 2.51 2.89 11.73; C17 0.00 1.46 11.21; C18 2.52 1.45 11.17; C29 1.26 -0.72 11.23; P127 2.46 2.54 13.62; H128 1.39 3.39 13.99; H129 1.56 1.28 13.10", "the path's end": "C1 1.25 0.72 11.68; C6 2.51 2.91 11.74; C17 0.00 1.45 11.19; C18 2.52 1.45 11.21; C29 1.26 -0.73 11.19; P127 2.63 2.85 13.66; H128 1.40 3.48 13.96; H129 1.25 0.71 12.79"}, "run_times": ["relaxations with the learned potential PET-MAD and D3(BJ) (129 atoms): 45 s on 8 vCPUs (AMD EPYC).", "search for the step's paths with the learned potential PET-MAD and D3(BJ) (129 atoms): 522 s on 16 vCPUs (AMD EPYC).", "single points of a molecule or a capped cluster in HSE06-D3(BJ), ωB97M-V, r²SCAN+rVV10, in a triple-zeta basis, in PySCF, 3 runs (18 atoms): 161 to 177 s each on 8 vCPUs (AMD EPYC).", "CCSD(T) of a molecule or a capped cluster in a triple-zeta basis, with MP2 in a quadruple-zeta one, in PySCF, 3 runs (18 atoms): 501 to 700 s each on 16 vCPUs (AMD EPYC)."]}